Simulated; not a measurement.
{"formula": "Rb3Sr2PuO6", "space_group": "C2/m", "property": "Bader charges", "method": {"name": "r²SCAN+U (U = 1 eV on Pu), with Bader's analysis of the density", "program": "our DFT code", "known_error": "In our tests on over 100 crystals, our DFT code's and VASP's mean charges of an element differed by 0.01 e in the median, and by about 0.3 e at most, in perchlorates, where our DFT code's match a calculation with all the electrons."}, "notes": ["A Bader charge is not an oxidation state: in a salt it's usually smaller, and in an alloy it also counts how the atoms share the space.", "Our own script averages the atoms' charges, and gives any maximum of the density on a bond between two like atoms of a non-metal or metalloid to those atoms.", "The values leave out spin–orbit coupling.", "The remaining notes are on the crystal's structure and ground state.", "r²SCAN+U can choose the wrong magnetic order, or give one to a crystal that really has none."], "caution": "The crystal's structure or ground state is in some doubt; see the notes after the results.", "structure": {"cell": {"a": 6.311, "b": 10.914, "c": 6.816, "beta": 107.95}, "sites": [["Rb", "2a", 0, 0, 0], ["Rb", "4g", 0, 0.3303, 0], ["Sr", "4h", 0, 0.1665, 0.5], ["Pu", "2d", 0, 0.5, 0.5], ["O", "4i", 0.272, 0, 0.6845], ["O", "8j", 0.206, 0.3551, 0.6827]], "relaxed_in": "r²SCAN+U (U = 1 eV on Pu)", "starting_structure": "a calculated one from the Alexandria database"}, "values": {"mean_charges_e": {"Rb": 0.81, "Sr": 1.57, "Pu": 2.52, "O": -1.35}, "mean_basin_volumes_Å3": {"Rb": 24.6, "Sr": 17.4, "Pu": 15.2, "O": 16.6}}, "ground_state": {"method": "r²SCAN+U", "program": "our DFT code", "energy_above_hull_meV_per_atom": 0, "magnetic_order": "ferromagnetic", "kind_of_order_is_decided_in_this_method": false}, "notes_on_the_results": {"notes": ["The remaining notes are on the crystal's structure and ground state.", "The ground state's moments on plutonium are the spins alone, without the orbital moments that spin–orbit coupling brings. The real moments on plutonium, and their order, may be quite different, or they may vanish.", "The magnetic order is undecided, since the lowest states are too close to rank with confidence.", "The gap depends on the order: in r²SCAN+U and on the same k-points, another state, with opposed spins and no net moment, has a gap that is 0.07 eV wider."]}, "run_times": {"this_property": ["Our DFT code, r²SCAN+U single point with Bader charges (12 atoms, 192 k-points, spin-polarised): 39 s on 16 vCPUs (Intel Xeon)."]}}